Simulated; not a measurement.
{"formula": "Cs2Pb3Br8", "space_group": "C2/m", "property": "relaxed structure and formation energy", "method": {"name": "r²SCAN+rVV10", "program": "dft"}, "notes": ["A learned potential took the relaxation's first steps, and DFT finished it. No distortion of lower symmetry was looked for, except any that an order of spins or orbitals brings, so the crystal may be unstable against one.", "The values with spin–orbit coupling rest on a further run, with no atom moved. All the others leave it out. In our tests on four compounds of Pb, formation energies lay 0.12 eV per atom below measured enthalpies on average without the coupling, and 0.03 below with it.", "The hull is built from a list of measured and predicted phases of these elements, in the same method. Most of those were relaxed by a learned potential and then loosely by DFT, which in a few left the potential's cell as it was.", "Without spin–orbit coupling, which lowers free atoms of Tl, Pb, Bi and Po, the cohesive energy is too high.", "A label such as Pb1 counts that element's sites, in the structure's order.", "The formation energy is relative to bcc Cs, fcc Pb and solid Br₂.", "Our list of phases has no other structure of this formula, so none was compared.", "Without spin–orbit coupling, the gap in r²SCAN+rVV10 of a halide of Tl or Pb is typically about 10% too narrow.", "With spin–orbit coupling a gap in r²SCAN+rVV10 is usually too narrow, so it needn't be nearer the real one than the gap without."], "caution": "Some of these results are doubtful; see the notes after them.", "structure": {"cell": {"a": 17.147, "b": 8.809, "c": 7.783, "beta": 107.71}, "sites": [["Cs", "4i", 0.2636, 0, 0.8246], ["Pb", "2a", 0, 0, 0], ["Pb", "4h", 0, 0.2573, 0.5], ["Br", "4i", 0.106, 0, 0.3949], ["Br", "4i", 0.3862, 0, 0.5319], ["Br", "8j", 0.1024, 0.2368, 0.891]], "relaxed_in": "r²SCAN+rVV10", "before_relaxation": {"source": "a calculated one from the Alexandria database", "space_group": "C2/m", "cell": {"a": 17.419, "b": 9.15, "c": 7.91, "beta": 108.42}, "sites": [["Cs", "4i", 0.268, 0, 0.8283], ["Pb", "2a", 0, 0, 0], ["Pb", "4h", 0, 0.2586, 0.5], ["Br", "4i", 0.1019, 0, 0.3984], ["Br", "4i", 0.3884, 0, 0.5299], ["Br", "8j", 0.1032, 0.228, 0.8918]]}}, "values": {"formation_energy_eV_per_atom": -1.336, "energy_above_hull_meV_per_atom": 65, "cohesive_energy_eV_per_atom": 3.08, "band_gap_eV": 3.42, "gap_is_direct": true, "least_direct_gap_eV": 3.42, "density_g_per_cm3": 4.53, "volume_Å3_per_atom": 43.07, "magnetic_order": "none", "formation_energy_with_spin_orbit_eV_per_atom": -1.27, "band_gap_with_spin_orbit_eV": 2.91, "least_direct_gap_with_spin_orbit_eV": 2.91, "dimensions_of_bonding": 3, "is_polar": false, "nearest_neighbours_Å": {"Pb–Br": 2.96, "Cs–Br": 3.53}, "neighbours": {"Cs": "6 Br at 3.53 to 3.62 Å [CsBr₆ trigonal prism]", "Pb1": "6 Br (4 at 3.01 and 2 at 3.06 Å) [PbBr₆ octahedron, angles 86 to 94°]", "Pb2": "6 Br (2 at 2.96, 2 at 3.02 and 2 at 3.16 Å) [PbBr₆ octahedron, angles 84 to 99°]", "Br1": "3 Pb (1 at 3.06 and 2 at 3.16 Å) and 1 Cs at 3.60 Å", "Br2": "2 Pb at 2.96 Å (93° apart) and 1 Cs at 3.54 Å", "Br3": "2 Pb at 3.01 and 3.02 Å (97° apart) and 2 Cs at 3.53 and 3.62 Å"}, "lowest_mixture_of_other_formulas": [{"formula": "CsPb2Br5", "space_group": "I4/mcm", "share_of_atoms": 0.615, "formation_energy_eV_per_atom": -1.345, "structure_is_from": "the Materials Project"}, {"formula": "CsPbBr3", "space_group": "Pnma", "share_of_atoms": 0.385, "formation_energy_eV_per_atom": -1.491, "structure_is_from": "the Materials Project"}], "energy_above_that_mixture_meV_per_atom": 65}, "notes_on_the_results": {"notes": ["In a separate calculation of its elastic constants at 0 K, a strain lowered the structure's energy, so it came out mechanically unstable. These values are for it undistorted.", "Through its 6 Br, each Pb shares edges with 4 Pb. That count leaves out Cs.", "No moments survive from a start with parallel spins.", "The band gap is direct, at the zone-boundary point k = (1, 0, 0). Here k is in the reciprocal axes of the conventional cell."], "on_the_method": {"known_error": "On compounds with a large volume per atom in our tests, it missed measured formation enthalpies by 0.06 eV per atom and volumes by 1.7% on average. Its competing phases and elements may have used any of our builds. Put on one zero, their energies agreed within 0.13 meV per atom in nine of ten, but about one magnetic run in fifty ended in another state."}}, "run_times": {"relaxation_and_ground_state": ["The learned potential PET-MAD, first guess at the structure, which DFT may not use (13 atoms): 11 s on 4 vCPUs (AMD EPYC).", "r²SCAN+rVV10 single point (13 atoms, 24 k-points, spin-polarised): 4 s on 16 vCPUs (AMD EPYC).", "r²SCAN+rVV10 single point (13 atoms, 15 k-points): 13 s on 4 vCPUs (Intel Xeon).", "r²SCAN+rVV10 relaxation, 2 runs (13 atoms): 5 s (75 k-points, 2 steps) and 16 s (24 k-points, 7 steps) on 16 vCPUs.", "r²SCAN+rVV10 single point with band energies, 3 runs (13 atoms, 24 k-points): from 3 s (bands at 13 k-points) to 9 s (bands at 15 k-points) on 16 vCPUs, summing to 18 s.", "r²SCAN+rVV10+SOC single point with band energies, 2 runs (13 atoms, 15 k-points): 19 s (with a search for the band edges over many further k-points) and 32 s (bands at 10 k-points) on 16 vCPUs (Intel Xeon).", "Together these used 27 vCPU-minutes."]}}